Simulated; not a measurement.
{"material": "amorphous Sn₅₄Hf₂₆Si₁₂W₈ oxide", "nominal_atomic_percent": {"Hf": 8.44, "O": 67.53, "Si": 3.9, "Sn": 17.53, "W": 2.6}, "how_its_cells_were_made": "The learned potential PET-MAD-S 1.6 cooled 6 melts of about 101 atoms (starting temperature 3500 to 4500 K) at 77 to 98 K/ps, with its pressure corrected to DFT's, to 45% of their starting temperature, and then to 300 K in a few ps. VASP, in r²SCAN+rVV10 without spin, then relaxed each glass's atoms and volume at 0 K. Springs kept the hot anions from pairing. So fast a quench leaves more disorder than a real glass has, and the composition may really crystallise or unmix.", "cells": 5, "density": {"method": "The volume that VASP's r²SCAN+rVV10 gave after the learned potential's quench.", "known_error": "It was 4% from the measured density (root mean square) in 45 oxide glasses and dense films.", "g_per_cm3": 6.66}, "thermal_conductivity": {"method": "Calculated by the harmonic theory of Allen and Feldman, in r²SCAN+rVV10 without spin, by our plane-wave PAW DFT code. That relaxed each cell's atoms again at its volume, to 0.003 eV/Å, and found its force constants by perturbation theory, at 500 eV and Γ. They were interpolated to 4×4×4 wavevectors, with the long-ranged forces of the Born charges. A mode's diffusivity sums its couplings to the others by the heat flux, and we gave that sum's delta function a Gaussian's standard deviation of 1.1 to 1.2 meV, which is four spacings of the lower half of the modes. The modes have Bose–Einstein statistics, and the structure is frozen at every temperature. Anharmonicity, the long free paths of sound waves, any electrons' heat and a film's interfaces are left out.", "known_error": "It usually reads low, and it failed its check on films. For about 55 bulk oxide glasses at room temperature, it gave a median 0.8 of the measured value, and 0.65 to 1.1 for eight in ten. About a quarter of those were measured as diffusivities, which we multiplied by our own heat capacities. For 19 oxide and nitride films the median was 0.8 too, but that range was 0.5 to 1.6, and it predicted the changes between one laboratory's films no better than assuming none. In–Zn and In–Ga–Zn oxides read 0.45 to 0.75, and no oxide of Hf or Zr could be checked. Other temperatures are nearly unchecked, and the cold values can be much lower still, as Si₃N₄'s was at 100 K.", "numerical_tests": "In tests on three to fourteen oxide cells each, other k-points, a higher cutoff or HSE06 moved the value at 300 K by under 2%. Twice the atoms moved Al₂O₃'s by 2%, and SiO₂'s by −1 ± 8%. VASP's force constants, with our own sum, agreed within 3% in two cells.", "at_300_k_w_per_m_k": 0.674, "its_standard_error_over_the_cells": 0.008, "by_cell_at_300_k_w_per_m_k": {"1": 0.686, "2": 0.686, "3": 0.647, "4": 0.688, "5": 0.665}, "thermal_diffusivity_at_300_k_mm2_per_s": 0.291, "by_temperature_w_per_m_k": {"100 K": 0.362, "150 K": 0.483, "200 K": 0.569, "250 K": 0.63, "300 K": 0.674, "400 K": 0.73, "500 K": 0.762, "600 K": 0.781}}, "minimum_thermal_conductivity": {"method": "Cahill and Pohl's formula, for comparison, with the speeds of sound from Voigt's averages of VASP's r²SCAN+rVV10 elastic constants. For those a learned potential proposed how the ions follow a strain.", "known_error": "For about 75 oxides and nitrides, the value at 300 K was a median 1.0 times the measured one, and 0.7 to 1.6 for eight in ten. Such cells' Young's moduli average about a fifth under the measured ones, so the speeds are probably a tenth low.", "longitudinal_and_transverse_speeds_km_per_s": [4.75, 2.47], "at_300_k_w_per_m_k": 0.88, "at_high_temperature_w_per_m_k": 0.97}, "thermodynamics": {"method": "Our harmonic sums over the same r²SCAN+rVV10 modes of our DFT code, at constant volume.", "known_error": "They weren't checked against measurements. They leave out anharmonicity, expansion, the glass transition and the configurational entropy.", "heat_capacity_j_per_g_k": {"100 K": 0.146, "150 K": 0.216, "200 K": 0.272, "250 K": 0.315, "300 K": 0.348, "400 K": 0.391, "500 K": 0.416, "600 K": 0.432}, "vibrational_entropy_at_300_k_j_per_k_and_mole_of_atoms": 19.3, "zero_point_energy_mev_per_atom": 73.3}, "vibrations": {"method": "Our sums over the same harmonic r²SCAN+rVV10 modes and Allen–Feldman diffusivities of our DFT code, with the cells pooled. A participation ratio is 1 where all atoms share a mode's energy equally.", "known_error": "They weren't checked against measurements. In four cells of various glasses, VASP's wavenumbers agreed within about 5 cm⁻¹ (root mean square). So small a cell describes the lowest band poorly, and overstates a localised mode's participation ratio.", "columns": ["per cent of the modes", "their mean diffusivity in mm²/s", "per cent of the conductivity at 300 K", "their mean participation ratio at Γ", "per cent of the infrared intensity at Γ, by the Born charges of every cell"], "by_wavenumber_per_cm": {"0 to 100": [9.2, 0.531, 22.7, 0.24, 0.8], "100 to 200": [18.5, 0.356, 29.6, 0.32, 4.7], "200 to 300": [15.9, 0.26, 17.4, 0.36, 11.7], "300 to 400": [12.5, 0.211, 9.9, 0.31, 15.1], "400 to 500": [12.3, 0.207, 8.2, 0.27, 16.7], "500 to 600": [10.2, 0.224, 6.2, 0.23, 16.0], "600 to 700": [7.7, 0.205, 3.5, 0.18, 9.1], "700 to 800": [5.7, 0.153, 1.6, 0.12, 8.3], "800 to 900": [3.7, 0.117, 0.6, 0.08, 7.9], "900 to 1000": [2.8, 0.061, 0.2, 0.06, 5.0], "1000 to 1100": [1.5, 0.066, 0.1, 0.05, 4.5], "1100 to 1200": [0.1, 0.092, 0.0, 0.02, 0.3]}}, "dielectric_response": {"method": "Perturbation theory in r²SCAN+rVV10 by our DFT code, on a shifted 2×2×2 mesh, with the ions' part from the harmonic modes at Γ. One soft mode can dominate that part in a cell, so these are medians over every cell.", "known_error": "These weren't themselves checked against measurements. In 356 oxide cells both constants were a median 2% above those of a method in VASP, whose static constant erred by about 25% against measured oxides. That one was 1.6 to 1.8 times too high for five of nine films with much La or Zr, and only 0.4 to 0.6 of the four highest measured constants, those of Nb₂O₅, SrTa₂O₆, LaLuO₃ and a bismuth borate.", "electronic_dielectric_constant": 3.95, "static_dielectric_constant": 13.9, "mean_born_charges_e": {"Hf": 4.88, "O": -2.12, "Si": 3.57, "Sn": 4.15, "W": 5.42}}, "notes_on_the_results": {"remarks": ["One melt gave no relaxation. The relaxation stalled."]}, "run_times": ["r²SCAN+rVV10 relaxation, perturbation theory with a field and Allen–Feldman sums in our DFT code, 5 runs (99 to 102 atoms): 649 to 723 s each on 16 vCPUs (AMD EPYC)."]}